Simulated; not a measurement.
{"series": "exchange with a surface group, as the reaction changes (crystal: Si; face: (001)-2×1; cover of the other sites: Cl; at a surface Si atom)", "what_changes": "the reaction", "about": "These values are gathered from the members' own records, and the series may have further members that aren't given here. A pair of members is compared in the methods that have both. The methods disagree on it if two put it in opposite orders, each by more than any stated margin, and it's otherwise too close to tell if one is within that margin. Signs are counted likewise. A percentage is null where the mean size is within the margin. Agreement between methods doesn't show that they're right.", "quantities": [{"quantity": "the barrier from the lowest earlier minimum on the surface to the saddle, in eV", "methods_and_checks": ["Plane-wave PAW DFT on slabs in VASP 6.6.1, with no zero-point terms. A learned potential proposed the structures, r²SCAN+rVV10 converged them, and any other method is a single point on those. This sort of step hasn't been checked against measurements. Where 17 of our saddles' energies from the gas were set against experiments, mostly for small molecules on silicon and metals, r²SCAN+rVV10 was off by 0.38 eV on average (70% of their mean size), and too low in 16. On the same structures the error was 0.30 eV (55%) in rev-vdW-DF2, 0.28 eV (51%) in RPBE. These checks, and any counts of repeated searches, are from calculations in our DFT code, another code. On our DFT code's structures for 81 cases, VASP's barriers and energies differed from that code's by a mean 0.016 eV in r²SCAN+rVV10 (1.4% of their mean size), by 0.009 eV or less in HSE06-D3(BJ) and RPBE (under 1%), and by 0.031 eV in rev-vdW-DF2 (3%). In the 38 quickest of 64 cases that were repeated whole, r²SCAN+rVV10's values differed by a median 0.013 eV (1%). But three of those searches ended with another path or site, and had values up to fourfold, or 1.5 eV, apart. RPBE has no dispersion term, so can put a state that dispersion binds, as it does a large adsorbed molecule, far too high. The methods' agreement is therefore also counted without it. A value “on a cluster” is a hybrid's on the slab, corrected to the named method on a cluster that is cut from it, and so isn't independent of that hybrid's."], "members": [{"member": "AsH₃(g) + Cl* → AsH₂* + HCl(g)", "note": "Its own record lists a doubt.", "r²SCAN+rVV10": 1.15, "CCSD(T) on a cluster": 1.3, "HSE06-D3(BJ)": 1.02, "rev-vdW-DF2": 1.07, "RPBE": 1.87, "ωB97M-V on a cluster": 1.28}, {"member": "BH₃(g) + Cl* → BH₂* + HCl(g)", "r²SCAN+rVV10": 1.77, "CCSD(T) on a cluster": 2.13, "HSE06-D3(BJ)": 1.75, "rev-vdW-DF2": 1.61, "RPBE": 2.07, "ωB97M-V on a cluster": 2.08}, {"member": "P(SiH₃)₃(g) + Cl* → P(SiH₃)₂* + SiH₃Cl(g)", "note": "Its own record lists a doubt.", "r²SCAN+rVV10": 1.36, "CCSD(T) on a cluster": 1.37, "HSE06-D3(BJ)": 1.16, "rev-vdW-DF2": 1.18, "RPBE": 2.72, "ωB97M-V on a cluster": 1.34}], "agreement": {"margin": 0.03, "all methods but CCSD(T) on a cluster and RPBE and ωB97M-V on a cluster": {"on_each_member's_sign": {"agree": 3, "disagree": 0}, "on_each_pair's_order": {"agree": 3, "disagree": 0}}, "all methods": {"on_each_member's_sign": {"agree": 3, "disagree": 0}, "on_each_pair's_order": {"agree": 2, "disagree": 1}}, "HSE06-D3(BJ) against r²SCAN+rVV10": {"on_each_member's_sign": {"agree": 3, "disagree": 0}, "on_each_pair's_order": {"agree": 3, "disagree": 0}, "mean_difference": -0.117, "mean_absolute_difference_as_percent_of_the_mean_size": 8.2, "mean_absolute_difference_in_changes_between_members_as_percent_of_their_mean_size": 29.0}, "rev-vdW-DF2 against r²SCAN+rVV10": {"on_each_member's_sign": {"agree": 3, "disagree": 0}, "on_each_pair's_order": {"agree": 3, "disagree": 0}, "mean_difference": -0.14, "mean_absolute_difference_as_percent_of_the_mean_size": 9.8, "mean_absolute_difference_in_changes_between_members_as_percent_of_their_mean_size": 16.1}, "CCSD(T) on a cluster against r²SCAN+rVV10": {"on_each_member's_sign": {"agree": 3, "disagree": 0}, "on_each_pair's_order": {"agree": 3, "disagree": 0}, "mean_difference": 0.173, "mean_absolute_difference_as_percent_of_the_mean_size": 12.1, "mean_absolute_difference_in_changes_between_members_as_percent_of_their_mean_size": 56.5}, "RPBE against r²SCAN+rVV10": {"on_each_member's_sign": {"agree": 3, "disagree": 0}, "on_each_pair's_order": {"agree": 2, "disagree": 1}, "mean_difference": 0.793, "mean_absolute_difference_as_percent_of_the_mean_size": 55.6, "mean_absolute_difference_in_changes_between_members_as_percent_of_their_mean_size": 171.0}, "ωB97M-V on a cluster against r²SCAN+rVV10": {"on_each_member's_sign": {"agree": 3, "disagree": 0}, "on_each_pair's_order": {"agree": 3, "disagree": 0}, "mean_difference": 0.14, "mean_absolute_difference_as_percent_of_the_mean_size": 10.7, "mean_absolute_difference_in_changes_between_members_as_percent_of_their_mean_size": 53.2}}}, {"quantity": "the largest rise on the whole way from the reactants to the products, any desorption included, in eV", "methods_and_checks": ["Plane-wave PAW DFT on slabs in VASP 6.6.1, with no zero-point terms. A learned potential proposed the structures, r²SCAN+rVV10 converged them, and any other method is a single point on those. This sort of step hasn't been checked against measurements. Where 17 of our saddles' energies from the gas were set against experiments, mostly for small molecules on silicon and metals, r²SCAN+rVV10 was off by 0.38 eV on average (70% of their mean size), and too low in 16. On the same structures the error was 0.30 eV (55%) in rev-vdW-DF2, 0.28 eV (51%) in RPBE. These checks, and any counts of repeated searches, are from calculations in our DFT code, another code. On our DFT code's structures for 81 cases, VASP's barriers and energies differed from that code's by a mean 0.016 eV in r²SCAN+rVV10 (1.4% of their mean size), by 0.009 eV or less in HSE06-D3(BJ) and RPBE (under 1%), and by 0.031 eV in rev-vdW-DF2 (3%). In the 38 quickest of 64 cases that were repeated whole, r²SCAN+rVV10's values differed by a median 0.013 eV (1%). But three of those searches ended with another path or site, and had values up to fourfold, or 1.5 eV, apart. RPBE has no dispersion term, so can put a state that dispersion binds, as it does a large adsorbed molecule, far too high. The methods' agreement is therefore also counted without it. A value “on a cluster” is a hybrid's on the slab, corrected to the named method on a cluster that is cut from it, and so isn't independent of that hybrid's."], "members": [{"member": "AsH₃(g) + Cl* → AsH₂* + HCl(g)", "note": "Its own record lists a doubt.", "r²SCAN+rVV10": 1.15, "CCSD(T) on a cluster": 1.3, "HSE06-D3(BJ)": 1.02, "rev-vdW-DF2": 1.07, "RPBE": 1.96, "ωB97M-V on a cluster": 1.28}, {"member": "BH₃(g) + Cl* → BH₂* + HCl(g)", "r²SCAN+rVV10": 1.77, "CCSD(T) on a cluster": 2.13, "HSE06-D3(BJ)": 1.75, "rev-vdW-DF2": 1.61, "RPBE": 2.19, "ωB97M-V on a cluster": 2.08}, {"member": "P(SiH₃)₃(g) + Cl* → P(SiH₃)₂* + SiH₃Cl(g)", "note": "Its own record lists a doubt.", "r²SCAN+rVV10": 1.36, "CCSD(T) on a cluster": 1.37, "HSE06-D3(BJ)": 1.16, "rev-vdW-DF2": 1.18, "RPBE": 2.93, "ωB97M-V on a cluster": 1.34}], "agreement": {"margin": 0.03, "all methods but CCSD(T) on a cluster and RPBE and ωB97M-V on a cluster": {"on_each_member's_sign": {"agree": 3, "disagree": 0}, "on_each_pair's_order": {"agree": 3, "disagree": 0}}, "all methods": {"on_each_member's_sign": {"agree": 3, "disagree": 0}, "on_each_pair's_order": {"agree": 2, "disagree": 1}}, "HSE06-D3(BJ) against r²SCAN+rVV10": {"on_each_member's_sign": {"agree": 3, "disagree": 0}, "on_each_pair's_order": {"agree": 3, "disagree": 0}, "mean_difference": -0.117, "mean_absolute_difference_as_percent_of_the_mean_size": 8.2, "mean_absolute_difference_in_changes_between_members_as_percent_of_their_mean_size": 29.0}, "rev-vdW-DF2 against r²SCAN+rVV10": {"on_each_member's_sign": {"agree": 3, "disagree": 0}, "on_each_pair's_order": {"agree": 3, "disagree": 0}, "mean_difference": -0.14, "mean_absolute_difference_as_percent_of_the_mean_size": 9.8, "mean_absolute_difference_in_changes_between_members_as_percent_of_their_mean_size": 16.1}, "CCSD(T) on a cluster against r²SCAN+rVV10": {"on_each_member's_sign": {"agree": 3, "disagree": 0}, "on_each_pair's_order": {"agree": 3, "disagree": 0}, "mean_difference": 0.173, "mean_absolute_difference_as_percent_of_the_mean_size": 12.1, "mean_absolute_difference_in_changes_between_members_as_percent_of_their_mean_size": 56.5}, "RPBE against r²SCAN+rVV10": {"on_each_member's_sign": {"agree": 3, "disagree": 0}, "on_each_pair's_order": {"agree": 2, "disagree": 1}, "mean_difference": 0.933, "mean_absolute_difference_as_percent_of_the_mean_size": 65.4, "mean_absolute_difference_in_changes_between_members_as_percent_of_their_mean_size": 185.5}, "ωB97M-V on a cluster against r²SCAN+rVV10": {"on_each_member's_sign": {"agree": 3, "disagree": 0}, "on_each_pair's_order": {"agree": 3, "disagree": 0}, "mean_difference": 0.14, "mean_absolute_difference_as_percent_of_the_mean_size": 10.7, "mean_absolute_difference_in_changes_between_members_as_percent_of_their_mean_size": 53.2}}}, {"quantity": "the saddle's energy from the gas, in eV", "methods_and_checks": ["Plane-wave PAW DFT on slabs in VASP 6.6.1, with no zero-point terms. A learned potential proposed the structures, r²SCAN+rVV10 converged them, and any other method is a single point on those. This sort of step hasn't been checked against measurements. Where 17 of our saddles' energies from the gas were set against experiments, mostly for small molecules on silicon and metals, r²SCAN+rVV10 was off by 0.38 eV on average (70% of their mean size), and too low in 16. On the same structures the error was 0.30 eV (55%) in rev-vdW-DF2, 0.28 eV (51%) in RPBE. These checks, and any counts of repeated searches, are from calculations in our DFT code, another code. On our DFT code's structures for 81 cases, VASP's barriers and energies differed from that code's by a mean 0.016 eV in r²SCAN+rVV10 (1.4% of their mean size), by 0.009 eV or less in HSE06-D3(BJ) and RPBE (under 1%), and by 0.031 eV in rev-vdW-DF2 (3%). In the 38 quickest of 64 cases that were repeated whole, r²SCAN+rVV10's values differed by a median 0.013 eV (1%). But three of those searches ended with another path or site, and had values up to fourfold, or 1.5 eV, apart. RPBE has no dispersion term, so can put a state that dispersion binds, as it does a large adsorbed molecule, far too high. The methods' agreement is therefore also counted without it. A value “on a cluster” is a hybrid's on the slab, corrected to the named method on a cluster that is cut from it, and so isn't independent of that hybrid's."], "members": [{"member": "AsH₃(g) + Cl* → AsH₂* + HCl(g)", "note": "Its own record lists a doubt.", "r²SCAN+rVV10": 1.01, "CCSD(T) on a cluster": 1.13, "HSE06-D3(BJ)": 0.83, "rev-vdW-DF2": 0.94, "RPBE": 1.96, "ωB97M-V on a cluster": 1.11}, {"member": "BH₃(g) + Cl* → BH₂* + HCl(g)", "r²SCAN+rVV10": 1.56, "CCSD(T) on a cluster": 1.97, "HSE06-D3(BJ)": 1.52, "rev-vdW-DF2": 1.39, "RPBE": 2.19, "ωB97M-V on a cluster": 1.89}, {"member": "P(SiH₃)₃(g) + Cl* → P(SiH₃)₂* + SiH₃Cl(g)", "note": "Its own record lists a doubt.", "r²SCAN+rVV10": 1.04, "CCSD(T) on a cluster": 0.96, "HSE06-D3(BJ)": 0.73, "rev-vdW-DF2": 0.83, "RPBE": 2.93, "ωB97M-V on a cluster": 0.93}], "agreement": {"margin": 0.03, "all methods but CCSD(T) on a cluster and RPBE and ωB97M-V on a cluster": {"on_each_member's_sign": {"agree": 3, "disagree": 0}, "on_each_pair's_order": {"agree": 2, "disagree": 0, "too_close_to_tell": 1}}, "all methods": {"on_each_member's_sign": {"agree": 3, "disagree": 0}, "on_each_pair's_order": {"agree": 1, "disagree": 2}}, "HSE06-D3(BJ) against r²SCAN+rVV10": {"on_each_member's_sign": {"agree": 3, "disagree": 0}, "on_each_pair's_order": {"agree": 2, "disagree": 0, "too_close_to_tell": 1}, "mean_difference": -0.177, "mean_absolute_difference_as_percent_of_the_mean_size": 14.7, "mean_absolute_difference_in_changes_between_members_as_percent_of_their_mean_size": 49.1}, "rev-vdW-DF2 against r²SCAN+rVV10": {"on_each_member's_sign": {"agree": 3, "disagree": 0}, "on_each_pair's_order": {"agree": 2, "disagree": 0, "too_close_to_tell": 1}, "mean_difference": -0.15, "mean_absolute_difference_as_percent_of_the_mean_size": 12.5, "mean_absolute_difference_in_changes_between_members_as_percent_of_their_mean_size": 25.5}, "CCSD(T) on a cluster against r²SCAN+rVV10": {"on_each_member's_sign": {"agree": 3, "disagree": 0}, "on_each_pair's_order": {"agree": 2, "disagree": 0, "too_close_to_tell": 1}, "mean_difference": 0.15, "mean_absolute_difference_as_percent_of_the_mean_size": 16.9, "mean_absolute_difference_in_changes_between_members_as_percent_of_their_mean_size": 89.1}, "RPBE against r²SCAN+rVV10": {"on_each_member's_sign": {"agree": 3, "disagree": 0}, "on_each_pair's_order": {"agree": 1, "disagree": 1, "too_close_to_tell": 1}, "mean_difference": 1.16, "mean_absolute_difference_as_percent_of_the_mean_size": 96.1, "mean_absolute_difference_in_changes_between_members_as_percent_of_their_mean_size": 229.1}, "ωB97M-V on a cluster against r²SCAN+rVV10": {"on_each_member's_sign": {"agree": 3, "disagree": 0}, "on_each_pair's_order": {"agree": 2, "disagree": 0, "too_close_to_tell": 1}, "mean_difference": 0.107, "mean_absolute_difference_as_percent_of_the_mean_size": 15.0, "mean_absolute_difference_in_changes_between_members_as_percent_of_their_mean_size": 80.0}}}, {"quantity": "the adsorption energy, in eV", "methods_and_checks": ["Plane-wave PAW DFT on slabs in VASP 6.6.1, with no zero-point terms. A learned potential proposed the structures, r²SCAN+rVV10 converged them, and any other method is a single point on those. This sort of step hasn't been checked against measurements. Where 17 of our saddles' energies from the gas were set against experiments, mostly for small molecules on silicon and metals, r²SCAN+rVV10 was off by 0.38 eV on average (70% of their mean size), and too low in 16. On the same structures the error was 0.30 eV (55%) in rev-vdW-DF2, 0.28 eV (51%) in RPBE. These checks, and any counts of repeated searches, are from calculations in our DFT code, another code. On our DFT code's structures for 81 cases, VASP's barriers and energies differed from that code's by a mean 0.016 eV in r²SCAN+rVV10 (1.4% of their mean size), by 0.009 eV or less in HSE06-D3(BJ) and RPBE (under 1%), and by 0.031 eV in rev-vdW-DF2 (3%). In the 38 quickest of 64 cases that were repeated whole, r²SCAN+rVV10's values differed by a median 0.013 eV (1%). But three of those searches ended with another path or site, and had values up to fourfold, or 1.5 eV, apart. RPBE has no dispersion term, so can put a state that dispersion binds, as it does a large adsorbed molecule, far too high. The methods' agreement is therefore also counted without it. A value “on a cluster” is a hybrid's on the slab, corrected to the named method on a cluster that is cut from it, and so isn't independent of that hybrid's."], "members": [{"member": "AsH₃(g) + Cl* → AsH₂* + HCl(g)", "note": "Its own record lists a doubt.", "r²SCAN+rVV10": -0.14, "CCSD(T) on a cluster": -0.17, "HSE06-D3(BJ)": -0.19, "rev-vdW-DF2": -0.13, "RPBE": 0.09, "ωB97M-V on a cluster": -0.17}, {"member": "BH₃(g) + Cl* → BH₂* + HCl(g)", "r²SCAN+rVV10": -0.22, "CCSD(T) on a cluster": -0.16, "HSE06-D3(BJ)": -0.23, "rev-vdW-DF2": -0.22, "RPBE": 0.11, "ωB97M-V on a cluster": -0.19}, {"member": "P(SiH₃)₃(g) + Cl* → P(SiH₃)₂* + SiH₃Cl(g)", "note": "Its own record lists a doubt.", "r²SCAN+rVV10": -0.32, "CCSD(T) on a cluster": -0.41, "HSE06-D3(BJ)": -0.44, "rev-vdW-DF2": -0.35, "RPBE": 0.21, "ωB97M-V on a cluster": -0.41}], "agreement": {"margin": 0.03, "all methods but CCSD(T) on a cluster and RPBE and ωB97M-V on a cluster": {"on_each_member's_sign": {"agree": 3, "disagree": 0}, "on_each_pair's_order": {"agree": 3, "disagree": 0}}, "all methods": {"on_each_member's_sign": {"agree": 0, "disagree": 3}, "on_each_pair's_order": {"agree": 0, "disagree": 2, "too_close_to_tell": 1}}, "HSE06-D3(BJ) against r²SCAN+rVV10": {"on_each_member's_sign": {"agree": 3, "disagree": 0}, "on_each_pair's_order": {"agree": 3, "disagree": 0}, "mean_difference": -0.06, "mean_absolute_difference_as_percent_of_the_mean_size": 26.5, "mean_absolute_difference_in_changes_between_members_as_percent_of_their_mean_size": 61.1}, "rev-vdW-DF2 against r²SCAN+rVV10": {"on_each_member's_sign": {"agree": 3, "disagree": 0}, "on_each_pair's_order": {"agree": 3, "disagree": 0}, "mean_difference": -0.00667, "mean_absolute_difference_as_percent_of_the_mean_size": 5.9, "mean_absolute_difference_in_changes_between_members_as_percent_of_their_mean_size": 22.2}, "CCSD(T) on a cluster against r²SCAN+rVV10": {"on_each_member's_sign": {"agree": 3, "disagree": 0}, "on_each_pair's_order": {"agree": 2, "disagree": 0, "too_close_to_tell": 1}, "mean_difference": -0.02, "mean_absolute_difference_as_percent_of_the_mean_size": 26.5, "mean_absolute_difference_in_changes_between_members_as_percent_of_their_mean_size": 83.3}, "RPBE against r²SCAN+rVV10": {"on_each_member's_sign": {"agree": 0, "disagree": 3}, "on_each_pair's_order": {"agree": 0, "disagree": 2, "too_close_to_tell": 1}, "mean_difference": 0.363, "mean_absolute_difference_as_percent_of_the_mean_size": 160.3, "mean_absolute_difference_in_changes_between_members_as_percent_of_their_mean_size": 166.7}, "ωB97M-V on a cluster against r²SCAN+rVV10": {"on_each_member's_sign": {"agree": 3, "disagree": 0}, "on_each_pair's_order": {"agree": 2, "disagree": 0, "too_close_to_tell": 1}, "mean_difference": -0.03, "mean_absolute_difference_as_percent_of_the_mean_size": 22.1, "mean_absolute_difference_in_changes_between_members_as_percent_of_their_mean_size": 66.7}}}, {"quantity": "the reaction energy, in eV", "methods_and_checks": ["Plane-wave PAW DFT on slabs in VASP 6.6.1, with no zero-point terms. A learned potential proposed the structures, r²SCAN+rVV10 converged them, and any other method is a single point on those. This sort of step hasn't been checked against measurements. Where 17 of our saddles' energies from the gas were set against experiments, mostly for small molecules on silicon and metals, r²SCAN+rVV10 was off by 0.38 eV on average (70% of their mean size), and too low in 16. On the same structures the error was 0.30 eV (55%) in rev-vdW-DF2, 0.28 eV (51%) in RPBE. These checks, and any counts of repeated searches, are from calculations in our DFT code, another code. On our DFT code's structures for 81 cases, VASP's barriers and energies differed from that code's by a mean 0.016 eV in r²SCAN+rVV10 (1.4% of their mean size), by 0.009 eV or less in HSE06-D3(BJ) and RPBE (under 1%), and by 0.031 eV in rev-vdW-DF2 (3%). In the 38 quickest of 64 cases that were repeated whole, r²SCAN+rVV10's values differed by a median 0.013 eV (1%). But three of those searches ended with another path or site, and had values up to fourfold, or 1.5 eV, apart. RPBE has no dispersion term, so can put a state that dispersion binds, as it does a large adsorbed molecule, far too high. The methods' agreement is therefore also counted without it. A value “on a cluster” is a hybrid's on the slab, corrected to the named method on a cluster that is cut from it, and so isn't independent of that hybrid's."], "members": [{"member": "AsH₃(g) + Cl* → AsH₂* + HCl(g)", "note": "Its own record lists a doubt.", "r²SCAN+rVV10": 0.31, "CCSD(T) on a cluster": 0.23, "HSE06-D3(BJ)": 0.17, "rev-vdW-DF2": 0.3, "RPBE": 0.44, "ωB97M-V on a cluster": 0.27}, {"member": "BH₃(g) + Cl* → BH₂* + HCl(g)", "r²SCAN+rVV10": 0.7, "CCSD(T) on a cluster": 0.73, "HSE06-D3(BJ)": 0.67, "rev-vdW-DF2": 0.65, "RPBE": 0.62, "ωB97M-V on a cluster": 0.79}, {"member": "P(SiH₃)₃(g) + Cl* → P(SiH₃)₂* + SiH₃Cl(g)", "note": "Its own record lists a doubt.", "r²SCAN+rVV10": -0.01, "CCSD(T) on a cluster": -0.18, "HSE06-D3(BJ)": -0.16, "rev-vdW-DF2": -0.06, "RPBE": 0.7, "ωB97M-V on a cluster": -0.12}], "agreement": {"margin": 0.03, "all methods but CCSD(T) on a cluster and RPBE and ωB97M-V on a cluster": {"on_each_member's_sign": {"agree": 2, "disagree": 0, "too_close_to_tell": 1}, "on_each_pair's_order": {"agree": 3, "disagree": 0}}, "all methods": {"on_each_member's_sign": {"agree": 2, "disagree": 1}, "on_each_pair's_order": {"agree": 1, "disagree": 2}}, "HSE06-D3(BJ) against r²SCAN+rVV10": {"on_each_member's_sign": {"agree": 2, "disagree": 0, "too_close_to_tell": 1}, "on_each_pair's_order": {"agree": 3, "disagree": 0}, "mean_difference": -0.107, "mean_absolute_difference_as_percent_of_the_mean_size": 31.4, "mean_absolute_difference_in_changes_between_members_as_percent_of_their_mean_size": 16.9}, "rev-vdW-DF2 against r²SCAN+rVV10": {"on_each_member's_sign": {"agree": 2, "disagree": 0, "too_close_to_tell": 1}, "on_each_pair's_order": {"agree": 3, "disagree": 0}, "mean_difference": -0.0367, "mean_absolute_difference_as_percent_of_the_mean_size": 10.8, "mean_absolute_difference_in_changes_between_members_as_percent_of_their_mean_size": 5.6}, "CCSD(T) on a cluster against r²SCAN+rVV10": {"on_each_member's_sign": {"agree": 2, "disagree": 0, "too_close_to_tell": 1}, "on_each_pair's_order": {"agree": 3, "disagree": 0}, "mean_difference": -0.0733, "mean_absolute_difference_as_percent_of_the_mean_size": 27.5, "mean_absolute_difference_in_changes_between_members_as_percent_of_their_mean_size": 28.2}, "RPBE against r²SCAN+rVV10": {"on_each_member's_sign": {"agree": 2, "disagree": 0, "too_close_to_tell": 1}, "on_each_pair's_order": {"agree": 1, "disagree": 2}, "mean_difference": 0.253, "mean_absolute_difference_as_percent_of_the_mean_size": 90.2, "mean_absolute_difference_in_changes_between_members_as_percent_of_their_mean_size": 111.3}, "ωB97M-V on a cluster against r²SCAN+rVV10": {"on_each_member's_sign": {"agree": 2, "disagree": 0, "too_close_to_tell": 1}, "on_each_pair's_order": {"agree": 3, "disagree": 0}, "mean_difference": -0.02, "mean_absolute_difference_as_percent_of_the_mean_size": 23.5, "mean_absolute_difference_in_changes_between_members_as_percent_of_their_mean_size": 28.2}}}]}